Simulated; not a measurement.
{"formula": "YNiPd2Ga4", "space_group": "R-3m", "property": "relaxed structure and formation energy", "method": {"name": "r²SCAN", "program": "dft", "known_error": "On alloys and other crystals with few anions or none in our tests, it missed measured formation enthalpies by 0.05 eV per atom and volumes by 1.5% on average. Its competing phases and elements may have used any of our builds. Put on one zero, their energies agreed within 0.13 meV per atom in nine of ten, but about one magnetic run in fifty ended in another state."}, "notes": ["A learned potential took the relaxation's first steps, and DFT finished it. No distortion of lower symmetry was looked for, except any that an order of spins or orbitals brings, so the crystal may be unstable against one.", "The hull is built from a list of measured and predicted phases of these elements, in the same method. Most of those were relaxed by a learned potential and then loosely by DFT, which in a few left the potential's cell as it was.", "In our tests the cohesive energies of 22 transition metals missed by 0.4 eV per atom on average, and a compound carries its elements' errors in proportion.", "The states at the Fermi level are averaged over about 0.1 eV.", "A label such as Ga1 counts that element's sites, in the structure's order.", "Our list of phases has no other structure of this formula, so none was compared."], "structure": {"cell": {"a": 4.193, "c": 25.771}, "sites": [["Y", "3a", 0, 0, 0], ["Ni", "3b", 0, 0, 0.5], ["Pd", "6c", 0, 0, 0.239], ["Ga", "6c", 0, 0, 0.1359], ["Ga", "6c", 0, 0, 0.4022]], "relaxed_in": "r²SCAN", "before_relaxation": {"source": "a calculated one from the Alexandria database", "space_group": "R-3m", "cell": {"a": 4.249, "c": 25.79}, "sites": [["Y", "3a", 0, 0, 0], ["Ni", "3b", 0, 0, 0.5], ["Pd", "6c", 0, 0, 0.2397], ["Ga", "6c", 0, 0, 0.1354], ["Ga", "6c", 0, 0, 0.4003]]}}, "values": {"formation_energy_eV_per_atom": -0.608, "energy_above_hull_meV_per_atom": 90, "cohesive_energy_eV_per_atom": 4.15, "band_gap_eV": 0.0, "states_at_fermi_level_per_eV_per_atom": 0.39, "unenhanced_sommerfeld_coefficient_mJ_per_K2_per_mol_of_atoms": 0.93, "density_g_per_cm3": 8.12, "volume_Å3_per_atom": 16.35, "magnetic_order": "none", "dimensions_of_bonding": 3, "is_polar": false, "nearest_neighbours_Å": {"Pd–Ga": 2.51, "Ni–Ga": 2.52, "Y–Ga": 3.0}, "neighbours": {"Y": "6 Ga at 3.00 Å and 6 Pd at 3.43 Å", "Ni": "8 Ga (2 at 2.52 and 6 at 2.55 Å) [cube]", "Pd": "7 Ga (3 at 2.51, 3 at 2.65 and 1 at 2.66 Å), 3 Ni at 3.05 Å and 3 Y at 3.43 Å", "Ga1": "3 Ni at 2.55 Å, 4 Pd (3 at 2.65 and 1 at 2.66 Å) and 6 Ga (3 at 2.89 and 3 at 2.97 Å)", "Ga2": "3 Pd at 2.51 Å, 1 Ni at 2.52 Å, 3 Ga at 2.97 Å and 3 Y at 3.00 Å"}, "lowest_mixture_of_other_formulas": [{"formula": "Y2Pd3Ga5", "space_group": "Ibam", "share_of_atoms": 0.486, "formation_energy_eV_per_atom": -0.82, "structure_is_from": "Alexandria"}, {"formula": "Ni2Ga3", "space_group": "P-3m1", "share_of_atoms": 0.312, "formation_energy_eV_per_atom": -0.426, "structure_is_from": "the Materials Project"}, {"formula": "YPd3Ga2", "space_group": "P6_3/mmc", "share_of_atoms": 0.125, "formation_energy_eV_per_atom": -0.853, "structure_is_from": "Alexandria"}, {"formula": "YPd6Ga4", "space_group": "P-6m2", "share_of_atoms": 0.076, "formation_energy_eV_per_atom": -0.785, "structure_is_from": "Alexandria"}], "energy_above_that_mixture_meV_per_atom": 90}, "notes_on_the_results": {"notes": ["The formation energy is relative to hcp Y (ferromagnetic in r²SCAN, unlike the real metal; the moments lower that metal by about 40 meV per Y atom), ferromagnetic fcc Ni, fcc Pd (ferromagnetic in r²SCAN, unlike the real metal; the moments lower that metal by about 10 meV per Pd atom) and α-Ga.", "No lower state came from starting with parallel or opposed spins."]}, "run_times": {"relaxation_and_ground_state": ["The learned potential PET-OMat, first guess at the structure, which DFT may not use (8 atoms): 11 s on 4 vCPUs (AMD EPYC).", "r²SCAN single point, 7 runs (8 atoms): from 11 s (338 k-points, light settings) to 36 s (338 k-points, spin-polarised, light settings) on 4 vCPUs (Intel Xeon), summing to 2.6 min.", "r²SCAN single point, 2 runs (16 atoms, spin-polarised, light settings): 6 s (169 k-points) and 17 s (196 k-points) on 16 vCPUs (AMD EPYC).", "r²SCAN relaxation (8 atoms, 338 k-points, 5 steps): 10 s on 16 vCPUs (AMD EPYC).", "r²SCAN single point with band energies (8 atoms, 432 k-points, bands at 208 k-points): 9 s on 16 vCPUs (AMD EPYC).", "Together these used 22 vCPU-minutes."]}}